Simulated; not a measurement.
{"series": "CH3CCCCH2* → CH3CC* + CH2C* on RhAl(110)", "what_changes": "the layer that covers the face", "about": "These values are gathered from the members' own records, and the series may have further members that aren't given here. A pair of members is compared in the methods that have both. The methods disagree on it if two put it in opposite orders, each by more than any stated margin, and it's otherwise too close to tell if one is within that margin. Signs are counted likewise. A percentage is null where the mean size is within the margin. Agreement between methods doesn't show that they're right.", "quantities": [{"quantity": "the top above the reactants, in eV", "methods_and_checks": ["Plane-wave PAW DFT. rev-vdW-DF2 made the structures and vibrations, from starts that learned potentials proposed, and r²SCAN+rVV10, optB88-vdW and RPBE are single points on those structures. optB88-vdW is close kin to rev-vdW-DF2, so their agreement shows little. RPBE has no dispersion, so it binds large fragments too weakly, to the slab and to each other. A star marks what is adsorbed. Energies are electronic, with no zero-point energy unless they say so. PET-MAD ran with D3 dispersion. A covered cell keeps its whole layer, and no barrier to getting through that is counted. Against 15 barriers of small molecules on Ru, Rh, Ir and NiAl, derived from measurements (three are those of functionals that match molecular beams, one of them RPBE), the mean absolute error was 0.41 eV (46% of the mean size) in rev-vdW-DF2, 0.50 (55%) in r²SCAN+rVV10, 0.35 (39%) in optB88-vdW and 0.16 (18%) in RPBE. On average rev-vdW-DF2 put the 7 from the gas 0.56 eV (77%) too low, the 5 splittings on the surface 0.29 eV (31%) too low and the 3 recombinations 0.28 eV (22%) too high. In rev-vdW-DF2, 29 differences between them of over 0.2 eV (0.87 on average) were 58% off, and 86% had the right sign. So rev-vdW-DF2 missed our pass mark (0.2 eV and 25%, with differences under 50% off and 85% right in sign). RPBE met it. Trends between faces are barely tested. No measured case had a halogen, a precursor or a large ligand, or was on Mo or a silicide. That check is of clean faces. Among spectators only two values were checked, water's binding among O on Ru and CO's barrier to burning among O on Rh (with 0.44 of a layer, against the measured 0.5), and the mean absolute error was 0.18 eV (20% of the mean size) in rev-vdW-DF2, 0.33 (37%) in r²SCAN+rVV10, 0.18 (21%) in optB88-vdW and 0.27 (30%) in RPBE. These are too few for a pass."], "members": [{"member": "none", "rev-vdW-DF2": 1.35, "r²SCAN+rVV10": 1.41, "optB88-vdW": 1.31, "RPBE": 1.46}, {"member": "AlCl*, 5 in the cell, or 4.9 a nm²", "note": "Its own record lists doubts.", "rev-vdW-DF2": 1.23, "r²SCAN+rVV10": 1.34, "optB88-vdW": 1.13, "RPBE": 0.96}, {"member": "Al*, 16 in the cell, or 15.8 a nm²", "note": "On the lowest proposed path DFT couldn't converge this step's saddle, so the barrier is only an estimate, which may be too high or too low. Its own record lists doubts.", "rev-vdW-DF2": 1.22, "r²SCAN+rVV10": 0.89, "optB88-vdW": 1.32, "RPBE": 1.79}], "agreement": {"margin": 0.05, "all methods but RPBE": {"on_each_member's_sign": {"agree": 3, "disagree": 0}, "on_each_pair's_order": {"agree": 1, "disagree": 1, "too_close_to_tell": 1}}, "all methods": {"on_each_member's_sign": {"agree": 3, "disagree": 0}, "on_each_pair's_order": {"agree": 1, "disagree": 2}}, "r²SCAN+rVV10 against rev-vdW-DF2": {"on_each_member's_sign": {"agree": 3, "disagree": 0}, "on_each_pair's_order": {"agree": 2, "disagree": 0, "too_close_to_tell": 1}, "mean_difference": -0.0533, "mean_absolute_difference_as_percent_of_the_mean_size": 13.2, "mean_absolute_difference_in_changes_between_members_as_percent_of_their_mean_size": 338.5}, "optB88-vdW against rev-vdW-DF2": {"on_each_member's_sign": {"agree": 3, "disagree": 0}, "on_each_pair's_order": {"agree": 1, "disagree": 0, "too_close_to_tell": 2}, "mean_difference": -0.0133, "mean_absolute_difference_as_percent_of_the_mean_size": 6.3, "mean_absolute_difference_in_changes_between_members_as_percent_of_their_mean_size": 153.8}, "RPBE against rev-vdW-DF2": {"on_each_member's_sign": {"agree": 3, "disagree": 0}, "on_each_pair's_order": {"agree": 1, "disagree": 1, "too_close_to_tell": 1}, "mean_difference": 0.137, "mean_absolute_difference_as_percent_of_the_mean_size": 25.0, "mean_absolute_difference_in_changes_between_members_as_percent_of_their_mean_size": 646.2}}}]}